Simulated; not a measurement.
{"formula": "(NH4)4Rh(NO3)Cl6", "space_group": "R32", "property": "spin–orbit splittings at the band edges", "method": {"name": "r²SCAN with spin–orbit coupling", "program": "dft", "known_error": "In our tests on 11 semiconductors with no atom heavier than tellurium, r²SCAN's split-off energies were typically 5% under the measured ones (in Carrier and Wei, arXiv:cond-mat/0403409), while its gaps are usually too narrow, and its spin splittings have had only one test against measurement (Sakano et al., arXiv:1205.3005)."}, "notes": ["The bands, and so the gap, were made self-consistent with spin–orbit coupling, with no atom moved.", "Coordinates of k are in the reciprocal axes of the conventional cell.", "The remaining notes are on the crystal's structure and ground state.", "In a crystal of molecules, the gap in r²SCAN+rVV10 was typically 35 to 45% narrower than by G₀W₀ in our tests."], "caution": "Some of these results are doubtful; see the notes after them.", "structure": {"cell": {"a": 6.821, "c": 24.566}, "sites": [["Rh", "3a", 0, 0, 0], ["O", "9e", 0.8163, 0, 0.5], ["N", "3b", 0, 0, 0.5], ["N", "6c", 0, 0, 0.1674], ["N", "6c", 0, 0, 0.379], ["H", "6c", 0, 0, 0.1256], ["H", "6c", 0, 0, 0.3372], ["H", "18f", 0.0015, 0.1445, 0.3916], ["H", "18f", 0.091, 0.1646, 0.1805], ["Cl", "18f", 0.0132, 0.4995, 0.6094]], "relaxed_in": "r²SCAN+rVV10", "starting_structure": "a measured one from the Crystallography Open Database"}, "values": {"r²SCAN_gap_without_the_coupling_eV": 2.1, "r²SCAN_gap_with_the_coupling_eV": 2.04, "valence_top_at": "near k = (0, 0.54, 0.33)", "conduction_bottom_at": "zone-boundary point k = (0.5, 0, 0.5)", "valence_spin_splitting_meV": 14, "valence_spin_splitting_coefficient_α_eV_Å": 0.07, "conduction_spin_splitting_meV": 0, "conduction_spin_splitting_coefficient_α_eV_Å": "under 0.05"}, "ground_state": {"method": "r²SCAN+rVV10", "program": "dft", "energy_above_hull_meV_per_atom": 97, "magnetic_order": "none"}, "notes_on_the_results": {"notes": ["r²SCAN's gap with the coupling, 2.04 eV, is well under HSE06's with spin–orbit coupling, 3.41, which can make the spin splittings many times too large.", "Without the coupling, neither edge is a threefold level that lies clear of the other bands, so no split-off energy is given.", "Spins at the valence edge: the band's two branches lie 14 meV apart. The edge lies 0.176 Å⁻¹ from the zone-boundary point k = (0, 0.5, 1), where time reversal makes them meet, and 4.5 meV higher than the band there. Near that point they part by 2αk, with a linear coefficient α of 0.07 eV Å roughly along [1 3 −1] and next to nothing across it. The spins keep mostly to one axis, roughly along [1 3 −1]. Their component along it makes up 99% of their squared length, with each direction of k weighted by its splitting squared. The points that are equivalent to it, or nearly, have other axes, and over them all the share is 38%. Rashba's pattern makes up 0% of the spins' squared length, with the same weights.", "Spins at the conduction edge: the band's two branches lie within 1 meV of each other. Near the zone-boundary point k = (0.5, 0, 0.5) they have no splitting that is linear in k, or one with a coefficient under 0.05 eV Å."]}, "run_times": {"this_property": ["r²SCAN single point (31 atoms, 36 k-points): 12 s on 4 vCPUs (AMD EPYC).", "r²SCAN single point (31 atoms, 196 k-points): 11 s on 16 vCPUs (AMD EPYC).", "r²SCAN single point with band energies, 2 runs (31 atoms, 36 k-points): 9 s (bands at 19 k-points) and 11 s (bands at 40 k-points) on 16 vCPUs (AMD EPYC).", "r²SCAN single point with band energies (31 atoms, 36 k-points, bands at 11 k-points): 19 s on 4 vCPUs (Intel Xeon).", "r²SCAN+SOC single point with band energies (31 atoms, 36 k-points, with a search for the band edges over many further k-points): 31 s on 16 vCPUs (AMD EPYC).", "Together these used 19 vCPU-minutes."]}}